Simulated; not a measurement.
{"formula": "BaTi2O5", "space_group": "C2", "property": "barrier to an ion's migration", "of": {"ion": "Ba", "charge": 2, "mechanism": "vacancy", "path": "the easiest"}, "method": {"name": "r²SCAN in a supercell, on paths from nudged elastic bands in the learned potential PET-MAD", "program": "The DFT code, with UPET 0.3.1 and ASE 3.30 for the paths", "known_error": "For doubly charged ions in crystals without moments we have compared only four barriers with measurements, which plain r²SCAN missed by 0.1 to 0.3 eV, three of them too low; the highest of those barriers is about 2.7 eV."}, "notes": ["The barrier is the least energy, above the lowest form of one isolated vacancy, at which the hops that were found join into an endless path. The energy to make the vacancy, its binding to other defects, and zero-point motion are left out.", "The supercell has 72 atoms and repeats every 9.5 Å, with the crystal's lattice held. The vacancy is made by removing Ba²⁺, against a uniform background charge, so no polaron goes with it.", "The potential's own figures and the size corrections come from structures that the learned potential PET-MAD relaxed and DFT didn't. The potential was trained on r²SCAN, and has no notion of charge.", "Each energy has its own size correction, for the strain between the defect and its periodic copies, which the potential finds in a cell of 288 atoms. By a sum over point charges, the charge's interaction with its copies makes the barrier too high by about 0.8 eV divided by the static permittivity, which wasn't calculated.", "An element's sites are numbered in the order in which the structure lists them.", "The search follows a limited number of forms and hops, and can miss a lower path.", "Fixed settings of the search for hops, unless a run says otherwise: BFGS relaxes the defect's forms to 0.015 eV/Å or for 150 steps, whichever comes first. Each hop is first relaxed halfway along, in up to 5 of the roomiest ways past the atoms in between. Only hops that may bear on a barrier, and a few more, get a band, by one of those ways. Another way gets one only if its middle lies below that band's top, so a lower way can be missed. A band starts with 5 to 9 images between its ends, and has springs of 1 eV/Å² and the improved tangent. FIRE moves it to 0.3 eV/Å or for 25 steps, and then, with its top image climbing and looser limits for the others, to 0.04 eV/Å or for 80 steps. A band that passes a resting place is split there. A top image that hasn't settled is then moved on its own, by BFGS. A hop is given up if its ends relax to other places, if over 0.12 eV/Å is left on its top image, or if an atom jumps over 2.2 Å between images. In a larger cell BFGS relaxes each form and saddle to 0.01 eV/Å or for 110 steps, with a saddle kept from moving along its band. Any band still running 120 minutes into the search is stopped, and so is any relaxation at 180 minutes.", "Fixed settings of DFT's correction of a hop: it takes up to 10 quasi-Newton steps, which start from the potential's force constants and move no atom over 0.2 Å. They end once the next is predicted to change the energy by under 0.02 eV, or 0.06 after the last that is allowed, and that change is added. A saddle whose first forces reach 0.15 eV/Å (rms) is also tested by a step off it, if any step is left.", "The remaining notes are on the crystal's structure and ground state.", "The gap in r²SCAN is typically 20 to 30% too narrow, by our tests."], "values": {"barrier_eV": 2.85, "path_crosses_the_crystal": "along b", "hops_calculated_in_DFT": [{"between": "Ba2 and Ba2", "length_Å": 3.93, "direction": "along b", "saddle_above_the_lowest_form_eV": 2.85}, {"between": "Ba2 and Ba2", "length_Å": 4.4, "saddle_above_the_lowest_form_eV": 2.92}], "neighbours_of_the_moving_ion": {"at_the_limiting_saddle": "3 O at 2.28 to 2.65 Å, 3 more O at 2.84 to 2.90 Å and 3 Ti at 3.07 to 3.47 Å", "nearest_other_atom_there": "Ti at 3.68 Å", "nearest_O_there_had_they_not_moved": "1.61 to 2.80 Å", "nearest_O_when_it_is_on_its_lattice_site": "9 at 2.68 to 3.03 Å"}, "size_correction_in_the_barrier_eV": -0.46, "by_the_learned_potential_alone": {"barrier_eV": 2.83, "energies_along_the_limiting_hop_without_size_correction_eV": [0.13, 0.51, 1.58, 2.78, 3.29, 2.62, 1.47, 0.48, 0.13], "limiting_hop_bows_by_Å": 0.3}}, "structure": {"cell": {"a": 16.902, "b": 3.926, "c": 9.475, "beta": 102.98}, "sites": [["Ba", "2a", 0, 0, 0], ["Ba", "4c", 0.1317, 0.9979, 0.4836], ["Ti", "4c", 0.0387, 0.4714, 0.7095], ["Ti", "4c", 0.1665, 0.5054, 0.1955], ["Ti", "4c", 0.2064, 0.5098, 0.8729], ["O", "2b", 0, 0.51, 0.5], ["O", "4c", 0.035, 0.0162, 0.7093], ["O", "4c", 0.0577, 0.5111, 0.2111], ["O", "4c", 0.1084, 0.5051, 0.9263], ["O", "4c", 0.1525, 0.5059, 0.6858], ["O", "4c", 0.1753, 0.0065, 0.1627], ["O", "4c", 0.2109, 0.5032, 0.3776], ["O", "4c", 0.2352, 0.0073, 0.8991]], "relaxed_in": "r²SCAN", "starting_structure": "a measured one from the Crystallography Open Database"}, "ground_state": {"method": "r²SCAN", "program": "dft", "energy_above_hull_meV_per_atom": 5, "magnetic_order": "none"}, "notes_on_the_results": {"notes": ["As the potential relaxes it, without DFT, the vacancy is lowest at Ba1. It is 0.23 eV higher at Ba2.", "On the potential's vacancy and saddle, r²SCAN found forces of 0.09 eV/Å (rms). Relaxing them in r²SCAN moved atoms by up to 0.05 Å. That took 1 step for the vacancy and 1 step for the saddle.", "Of 9 candidate hops, the potential has a finished band for 2. Those with no finished band include one from Ba1 to Ba1, of 3.93 Å along b, whose roughly relaxed middle lies at 4.07 eV.", "No barrier is given for all three directions, since the search in the learned potential found no path in all three directions among the hops of up to 6.3 Å that it screened. It dropped 6 of those, for lying over about 5 eV halfway or for sliding to another resting place. Longer hops weren't tried.", "In the supercell the potential has 3.29 eV for the saddle that limits its own easiest path, and on the same structures, with no atom moved, a second potential, PET-OMat, has 3.44 eV."]}, "run_times": {"this_property": ["The learned potential PET-MAD, relaxations and nudged elastic bands for a vacancy's hops, then single points of the smaller cell in PET-OMat (71 atoms, at least 2 paths, minima and saddles relaxed again with 287 atoms): 2.9 min on 16 vCPUs (AMD EPYC).", "The learned potential PET-MAD, finite-difference Hessian to precondition DFT's steps, 3 runs (71 atoms): 47 to 56 s each on 4 vCPUs (Intel Xeon), summing to 2.6 min.", "r²SCAN single point, 6 runs (71 atoms, 1 k-point, charged cell): 19 to 38 s each on 4 vCPUs (AMD EPYC), summing to 3.1 min.", "Together these used 68 vCPU-minutes."]}}